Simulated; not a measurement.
{"material": "amorphous In₁₂Ge₁₁Te₇₇", "nominal_atomic_percent": {"Ge": 11.0, "In": 12.0, "Te": 77.0}, "how_its_cells_were_made": "A learned potential (a NEP) cooled 6 melts of about 100 atoms (starting temperature 1200 K) at 0.7 K/ps, under 0.3 GPa, and another, PET-MAD, annealed them. VASP, in r²SCAN+rVV10 without spin, then relaxed each glass's atoms and volume at 0 K. The melts were cooled under a load, which was chosen to bring six trial glasses near their measured densities. So fast a quench leaves more disorder than a real glass has, and the composition may really crystallise or unmix.", "cell": "Number 1 of 6. One cell's values scatter about the glass's.", "atoms_in_the_cell": {"Ge": 11, "In": 12, "Te": 77}, "structure": {"method": "A learned potential's quench, last relaxed in r²SCAN+rVV10 by our DFT code.", "cubic_cell_side_angstrom": 15.25, "positions_angstrom": {"Ge": [[3.38, 3.45, 8.8], [5.65, 12.41, 10.33], [7.78, 9.85, 6.85], [1.53, 9.09, 5.44], [3.42, 5.58, 6.17], [0.5, 5.42, 10.42], [14.3, 7.97, 7.73], [13.02, 11.91, 8.04], [14.97, 1.99, 0.92], [11.22, 2.62, 4.08], [7.3, 5.09, 13.15]], "In": [[1.55, 12.74, 14.96], [13.62, 14.57, 4.88], [11.78, 7.39, 0.87], [4.09, 12.04, 7.07], [10.08, 14.78, 3.01], [9.2, 12.01, 15.05], [7.66, 2.6, 2.75], [7.48, 6.26, 8.93], [2.33, 0.62, 3.0], [1.37, 9.61, 12.46], [13.05, 0.8, 9.6], [2.72, 4.02, 14.31]], "Te": [[11.43, 0.65, 13.24], [3.1, 14.7, 5.63], [2.37, 8.56, 1.11], [14.78, 14.09, 13.49], [12.76, 9.0, 5.86], [7.77, 13.61, 1.82], [15.16, 13.38, 6.95], [15.08, 14.33, 2.43], [7.13, 11.11, 3.45], [6.22, 8.46, 1.73], [5.73, 8.18, 7.34], [4.75, 4.06, 12.28], [5.19, 1.29, 12.44], [4.92, 2.43, 3.48], [2.98, 7.43, 12.14], [3.98, 14.2, 9.23], [6.02, 5.91, 0.51], [1.13, 3.25, 2.85], [8.82, 13.47, 12.65], [13.36, 2.06, 5.42], [11.46, 9.82, 2.3], [13.37, 8.01, 10.18], [1.62, 12.22, 3.42], [11.44, 12.83, 4.42], [1.62, 13.91, 10.82], [11.91, 12.03, 0.68], [13.92, 4.25, 14.97], [7.79, 1.08, 0.32], [11.04, 13.51, 7.28], [3.52, 13.45, 1.66], [3.0, 12.03, 12.58], [8.55, 9.36, 14.51], [14.11, 6.09, 1.78], [10.46, 9.66, 12.53], [4.51, 10.24, 9.44], [3.73, 10.3, 4.74], [8.85, 9.23, 4.58], [11.29, 1.69, 1.65], [11.24, 5.81, 12.51], [12.07, 13.48, 10.12], [14.65, 5.41, 7.31], [9.19, 4.2, 11.21], [1.45, 2.8, 10.48], [9.43, 9.65, 8.81], [13.28, 2.26, 12.04], [2.63, 3.11, 6.32], [3.42, 6.08, 8.76], [11.04, 2.31, 8.26], [1.25, 9.34, 7.99], [0.46, 0.61, 8.54], [9.0, 1.34, 4.97], [5.73, 2.22, 9.13], [12.66, 8.26, 13.54], [1.7, 1.42, 14.42], [7.07, 12.4, 6.52], [0.35, 10.06, 15.16], [8.49, 5.31, 2.68], [14.7, 10.72, 10.71], [6.05, 13.0, 12.86], [5.72, 6.39, 5.08], [7.96, 12.76, 9.2], [14.71, 9.98, 4.07], [7.01, 7.2, 11.51], [9.87, 7.18, 7.59], [4.97, 1.04, 15.19], [10.7, 5.11, 4.5], [5.7, 0.21, 5.15], [0.78, 5.85, 13.31], [1.4, 6.58, 4.78], [8.93, 1.57, 12.14], [6.82, 4.01, 7.38], [9.92, 5.5, 15.08], [13.11, 4.98, 9.69], [13.39, 11.67, 13.17], [4.61, 9.81, 0.0], [3.52, 4.71, 1.71], [9.15, 0.75, 9.43]]}}, "density": {"method": "The volume that VASP's r²SCAN+rVV10 gave after the learned potential's quench.", "known_error": "It was about 4% under the measured density in 32 chalcogenide glasses and films.", "g_per_cm3": 5.62}, "thermal_conductivity": {"method": "Calculated by the harmonic theory of Allen and Feldman, in r²SCAN+rVV10 without spin, by our plane-wave PAW DFT code. That relaxed the cell's atoms again at its volume, to 0.003 eV/Å, and found its force constants by perturbation theory, at 300 eV and Γ. They were interpolated to 4×4×4 wavevectors. The long-ranged forces of the Born charges are left out in this cell, where the filled and empty levels at that k-point, which may be a defect's, lie within 0.5 eV, and the levels there are smeared by 0.05 eV. A mode's diffusivity sums its couplings to the others by the heat flux, and we gave that sum's delta function a Gaussian's standard deviation of 0.27 meV, which is four spacings of the lower half of the modes. The modes have Bose–Einstein statistics, and the structure is frozen at every temperature. Anharmonicity, the long free paths of sound waves, any electrons' heat and a film's interfaces are left out.", "known_error": "It usually reads low, and it failed its check on changes. For about 35 chalcogenide glasses and films at room temperature, it gave a median of about 0.75 of the measured value, and 0.6 to 1.15 for eight in ten. Most bulk selenides read about 0.7, as did Ge₂Sb₂Te₅, the best-measured film, while one laboratory's films and two Te-rich glasses mostly read high. It followed the changes among bulk Ge–Ga–Se glasses, but among like tellurides it did worse than assuming none. Other temperatures are unchecked, and many such glasses soften or crystallise below 600 K.", "at_300_k_w_per_m_k": 0.124, "along_x_y_and_z_at_300_k_w_per_m_k": [0.118, 0.131, 0.123], "by_temperature_w_per_m_k": {"100 K": 0.118, "150 K": 0.122, "200 K": 0.123, "250 K": 0.124, "300 K": 0.124, "400 K": 0.124, "500 K": 0.124, "600 K": 0.125}}, "run_times": ["r²SCAN+rVV10 relaxation, perturbation theory and Allen–Feldman sums in our DFT code (100 atoms): 3,205 s on 16 vCPUs (AMD EPYC)."]}